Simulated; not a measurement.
{"formula": "Ba2CuAu4Ga3", "space_group": "P-4m2", "property": "plasma frequency and Fermi velocity", "method": {"name": "r²SCAN", "program": "The DFT code and BoltzTraP2 26.3.1", "known_error": "In our tests on 28 metals, its plasma frequencies missed the measured ones by 13% in the median and were mostly too high, most of all in the magnets Fe and FeSn, at 1.7 and 2.6 times the measured."}, "notes": ["BoltzTraP2 interpolated the bands from 228 irreducible k-points. The sums over the Fermi surface are at 300 K, without spin–orbit coupling. The plasma frequency is Drude's, unscreened. All electrons are taken to have one mean free path λ, which isn't calculated. Correlations that make electrons heavier are left out."], "values": {"plasma_frequency_eV": 4.34, "rms_fermi_velocity_1e5_m_per_s": 5.41, "resistivity_times_mean_free_path_1e-16_ohm_m2": 15.5, "lowest_plasma_frequency_eV": 3.54, "highest_plasma_frequency_eV": 4.69, "resistivity_times_mean_free_path_along_best_axis_1e-16_ohm_m2": 13.0, "resistivity_times_mean_free_path_along_worst_axis_1e-16_ohm_m2": 25.0}, "structure": {"cell": {"a": 4.638, "c": 10.45}, "sites": [["Ba", "2g", 0, 0.5, 0.2441], ["Cu", "1a", 0, 0, 0], ["Au", "1c", 0.5, 0.5, 0.5], ["Au", "1d", 0, 0, 0.5], ["Au", "2g", 0, 0.5, 0.8777], ["Ga", "1b", 0.5, 0.5, 0], ["Ga", "2g", 0, 0.5, 0.6209]], "relaxed_in": "r²SCAN", "starting_structure": "a calculated one from the Alexandria database"}, "ground_state": {"method": "r²SCAN", "program": "dft", "energy_above_hull_meV_per_atom": 44, "magnetic_order": "none"}, "notes_on_the_results": {"notes": ["The plasma frequency is 4.69 eV in the ab plane and 3.54 along c, with a root mean square of 4.34. On their own k-mesh, these sums have 0.55 states per eV and atom at the Fermi level.", "The resistivity times λ is 13.0 × 10⁻¹⁶ Ω m² in the ab plane and 25.0 along c, with a harmonic mean of 15.5."]}, "run_times": {"this_property": ["r²SCAN single point with band energies (10 atoms, 196 k-points, bands at 40 k-points): 32 s on 4 vCPUs (Intel Xeon).", "r²SCAN single point with band energies, 4 runs (10 atoms, 196 k-points): from 16 s (bands at 105 k-points) to 43 s (bands at 320 k-points) on 16 vCPUs (AMD EPYC), summing to 2.0 min.", "BoltzTraP2, band interpolation and Boltzmann transport, 3 runs (10 atoms, 7 bands): from 5 s (40 irreducible k-points) to 9 s (228 irreducible k-points) on 4 vCPUs (Intel Xeon), summing to 20 s.", "Together these used 36 vCPU-minutes."]}}